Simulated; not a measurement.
{"series": "on several surfaces: first ZrCp(NMe₂)₃ binds at X–H and loses NMe₂ as HNMe₂; and in this step H₂O replaces the grafted group's NMe₂ with OH, releasing HNMe₂", "what_changes": "the surface", "about": "These values are gathered from the members' own records, and the series may have further members that aren't given here. A pair of members is compared in the methods that have both. The methods disagree on it if two put it in opposite orders, each by more than any stated margin, and it's otherwise too close to tell if one is within that margin. Signs are counted likewise. A percentage is null where the mean size is within the margin. Agreement between methods doesn't show that they're right.", "quantities": [{"quantity": "the barrier from the lowest earlier minimum on the surface to the saddle, in eV", "methods_and_checks": ["Plane-wave PAW DFT on slabs in VASP 6.6.1, with no zero-point terms. A learned potential proposed the structures, r²SCAN+rVV10 converged them, and any other method is a single point on those. This sort of step missed our check against measurements. Against 4 measured apparent activation energies, of silanes with silica's OH and of water with Al–CH₃, with zero-point terms added, r²SCAN+rVV10 was off by 0.27 eV on average (31% of their mean size), and too low in 2. On the same structures the error was 0.26 eV (30%) in HSE06-D3(BJ), 0.28 eV (33%) in rev-vdW-DF2, 0.48 eV (56%) in RPBE. Of 5 differences over 0.3 eV between those cases, r²SCAN+rVV10 had the right sign in 3, and was off by 0.45 eV (55%) on average. One reference was measured in supercritical CO₂, and one is our slope through two measured rates. No barrier of a metal precursor, or on a nitride, was checked. As a rough test of energies, one molecule's ligand exchanges in r²SCAN+rVV10 released this share of a whole cycle's measured heat, which includes the film's condensation: 72% for Al₂O₃. These checks, and any counts of repeated searches, are from calculations in our DFT code, another code. On our DFT code's structures for 81 cases, VASP's barriers and energies differed from that code's by a mean 0.016 eV in r²SCAN+rVV10 (1.4% of their mean size), by 0.009 eV or less in HSE06-D3(BJ) and RPBE (under 1%), and by 0.031 eV in rev-vdW-DF2 (3%). In the 38 quickest of 64 cases that were repeated whole, r²SCAN+rVV10's values differed by a median 0.013 eV (1%). But three of those searches ended with another path or site, and had values up to fourfold, or 1.5 eV, apart. RPBE has no dispersion term, so can put a state that dispersion binds, as it does a large adsorbed molecule, far too high. The methods' agreement is therefore also counted without it."], "members": [{"member": "amorphous HfO₂ with 6.7 OH per nm²", "note": "It lies at whichever site of one amorphous patch its own search chose, so a difference from another member can be that of their sites.", "r²SCAN+rVV10": 0.57, "HSE06-D3(BJ)": 0.6, "rev-vdW-DF2": 0.54, "RPBE": 0.67}, {"member": "hydroxylated monoclinic HfO₂(001), with 7.6 bridging OH per nm²", "note": "Its own record lists a doubt. It counts from the gas bound at another site. Its largest rise ends at a product far above its lowest.", "r²SCAN+rVV10": 0.82, "HSE06-D3(BJ)": 0.79, "rev-vdW-DF2": 0.82, "RPBE": 0.84}, {"member": "hydroxylated monoclinic ZrO₂(001), with 7.5 bridging OH per nm²", "note": "Its own record lists a doubt. It counts from the gas bound at another site. Its largest rise ends at a product far above its lowest.", "r²SCAN+rVV10": 0.8, "HSE06-D3(BJ)": 0.82, "rev-vdW-DF2": 0.82, "RPBE": 0.88}, {"member": "hydroxylated α-Al₂O₃(0001), with 15.3 bridging OH per nm²", "note": "Its own record lists a doubt. Its barrier is out of a deeper well, in which a bond has already changed.", "r²SCAN+rVV10": 0.35, "HSE06-D3(BJ)": 0.37, "rev-vdW-DF2": 0.35, "RPBE": 0.37}], "agreement": {"margin": 0.03, "all methods but RPBE": {"on_each_member's_sign": {"agree": 4, "disagree": 0}, "on_each_pair's_order": {"agree": 5, "disagree": 0, "too_close_to_tell": 1}}, "all methods": {"on_each_member's_sign": {"agree": 4, "disagree": 0}, "on_each_pair's_order": {"agree": 5, "disagree": 0, "too_close_to_tell": 1}}, "HSE06-D3(BJ) against r²SCAN+rVV10": {"on_each_member's_sign": {"agree": 4, "disagree": 0}, "on_each_pair's_order": {"agree": 5, "disagree": 0, "too_close_to_tell": 1}, "mean_difference": 0.01, "mean_absolute_difference_as_percent_of_the_mean_size": 3.9, "mean_absolute_difference_in_changes_between_members_as_percent_of_their_mean_size": 11.0}, "rev-vdW-DF2 against r²SCAN+rVV10": {"on_each_member's_sign": {"agree": 4, "disagree": 0}, "on_each_pair's_order": {"agree": 5, "disagree": 0, "too_close_to_tell": 1}, "mean_difference": -0.0025, "mean_absolute_difference_as_percent_of_the_mean_size": 2.0, "mean_absolute_difference_in_changes_between_members_as_percent_of_their_mean_size": 9.1}, "RPBE against r²SCAN+rVV10": {"on_each_member's_sign": {"agree": 4, "disagree": 0}, "on_each_pair's_order": {"agree": 5, "disagree": 0, "too_close_to_tell": 1}, "mean_difference": 0.055, "mean_absolute_difference_as_percent_of_the_mean_size": 8.7, "mean_absolute_difference_in_changes_between_members_as_percent_of_their_mean_size": 18.3}}}, {"quantity": "the largest rise on the whole way from the reactants to the products, any desorption included, in eV", "methods_and_checks": ["Plane-wave PAW DFT on slabs in VASP 6.6.1, with no zero-point terms. A learned potential proposed the structures, r²SCAN+rVV10 converged them, and any other method is a single point on those. This sort of step missed our check against measurements. Against 4 measured apparent activation energies, of silanes with silica's OH and of water with Al–CH₃, with zero-point terms added, r²SCAN+rVV10 was off by 0.27 eV on average (31% of their mean size), and too low in 2. On the same structures the error was 0.26 eV (30%) in HSE06-D3(BJ), 0.28 eV (33%) in rev-vdW-DF2, 0.48 eV (56%) in RPBE. Of 5 differences over 0.3 eV between those cases, r²SCAN+rVV10 had the right sign in 3, and was off by 0.45 eV (55%) on average. One reference was measured in supercritical CO₂, and one is our slope through two measured rates. No barrier of a metal precursor, or on a nitride, was checked. As a rough test of energies, one molecule's ligand exchanges in r²SCAN+rVV10 released this share of a whole cycle's measured heat, which includes the film's condensation: 72% for Al₂O₃. These checks, and any counts of repeated searches, are from calculations in our DFT code, another code. On our DFT code's structures for 81 cases, VASP's barriers and energies differed from that code's by a mean 0.016 eV in r²SCAN+rVV10 (1.4% of their mean size), by 0.009 eV or less in HSE06-D3(BJ) and RPBE (under 1%), and by 0.031 eV in rev-vdW-DF2 (3%). In the 38 quickest of 64 cases that were repeated whole, r²SCAN+rVV10's values differed by a median 0.013 eV (1%). But three of those searches ended with another path or site, and had values up to fourfold, or 1.5 eV, apart. RPBE has no dispersion term, so can put a state that dispersion binds, as it does a large adsorbed molecule, far too high. The methods' agreement is therefore also counted without it."], "members": [{"member": "amorphous HfO₂ with 6.7 OH per nm²", "note": "It lies at whichever site of one amorphous patch its own search chose, so a difference from another member can be that of their sites.", "r²SCAN+rVV10": 0.71, "HSE06-D3(BJ)": 0.61, "rev-vdW-DF2": 0.61, "RPBE": 0.67}, {"member": "hydroxylated monoclinic HfO₂(001), with 7.6 bridging OH per nm²", "note": "Its own record lists a doubt. Its largest rise ends at a product far above its lowest.", "r²SCAN+rVV10": 0.86, "HSE06-D3(BJ)": 0.81, "rev-vdW-DF2": 0.82, "RPBE": 0.84}, {"member": "hydroxylated monoclinic ZrO₂(001), with 7.5 bridging OH per nm²", "note": "Its own record lists a doubt. Its largest rise ends at a product far above its lowest.", "r²SCAN+rVV10": 0.86, "HSE06-D3(BJ)": 0.84, "rev-vdW-DF2": 0.82, "RPBE": 0.88}, {"member": "hydroxylated α-Al₂O₃(0001), with 15.3 bridging OH per nm²", "note": "Its own record lists a doubt. Its barrier is out of a deeper well, in which a bond has already changed.", "r²SCAN+rVV10": 0.82, "HSE06-D3(BJ)": 0.81, "rev-vdW-DF2": 0.77, "RPBE": 0.37}], "agreement": {"margin": 0.03, "all methods but RPBE": {"on_each_member's_sign": {"agree": 4, "disagree": 0}, "on_each_pair's_order": {"agree": 3, "disagree": 0, "too_close_to_tell": 3}}, "all methods": {"on_each_member's_sign": {"agree": 4, "disagree": 0}, "on_each_pair's_order": {"agree": 2, "disagree": 1, "too_close_to_tell": 3}}, "HSE06-D3(BJ) against r²SCAN+rVV10": {"on_each_member's_sign": {"agree": 4, "disagree": 0}, "on_each_pair's_order": {"agree": 3, "disagree": 0, "too_close_to_tell": 3}, "mean_difference": -0.045, "mean_absolute_difference_as_percent_of_the_mean_size": 5.5, "mean_absolute_difference_in_changes_between_members_as_percent_of_their_mean_size": 61.2}, "rev-vdW-DF2 against r²SCAN+rVV10": {"on_each_member's_sign": {"agree": 4, "disagree": 0}, "on_each_pair's_order": {"agree": 5, "disagree": 0, "too_close_to_tell": 1}, "mean_difference": -0.0575, "mean_absolute_difference_as_percent_of_the_mean_size": 7.1, "mean_absolute_difference_in_changes_between_members_as_percent_of_their_mean_size": 38.8}, "RPBE against r²SCAN+rVV10": {"on_each_member's_sign": {"agree": 4, "disagree": 0}, "on_each_pair's_order": {"agree": 4, "disagree": 1, "too_close_to_tell": 1}, "mean_difference": -0.122, "mean_absolute_difference_as_percent_of_the_mean_size": 16.3, "mean_absolute_difference_in_changes_between_members_as_percent_of_their_mean_size": 291.8}}}, {"quantity": "the saddle's energy from the gas, in eV", "methods_and_checks": ["Plane-wave PAW DFT on slabs in VASP 6.6.1, with no zero-point terms. A learned potential proposed the structures, r²SCAN+rVV10 converged them, and any other method is a single point on those. This sort of step missed our check against measurements. Against 4 measured apparent activation energies, of silanes with silica's OH and of water with Al–CH₃, with zero-point terms added, r²SCAN+rVV10 was off by 0.27 eV on average (31% of their mean size), and too low in 2. On the same structures the error was 0.26 eV (30%) in HSE06-D3(BJ), 0.28 eV (33%) in rev-vdW-DF2, 0.48 eV (56%) in RPBE. Of 5 differences over 0.3 eV between those cases, r²SCAN+rVV10 had the right sign in 3, and was off by 0.45 eV (55%) on average. One reference was measured in supercritical CO₂, and one is our slope through two measured rates. No barrier of a metal precursor, or on a nitride, was checked. As a rough test of energies, one molecule's ligand exchanges in r²SCAN+rVV10 released this share of a whole cycle's measured heat, which includes the film's condensation: 72% for Al₂O₃. These checks, and any counts of repeated searches, are from calculations in our DFT code, another code. On our DFT code's structures for 81 cases, VASP's barriers and energies differed from that code's by a mean 0.016 eV in r²SCAN+rVV10 (1.4% of their mean size), by 0.009 eV or less in HSE06-D3(BJ) and RPBE (under 1%), and by 0.031 eV in rev-vdW-DF2 (3%). In the 38 quickest of 64 cases that were repeated whole, r²SCAN+rVV10's values differed by a median 0.013 eV (1%). But three of those searches ended with another path or site, and had values up to fourfold, or 1.5 eV, apart. RPBE has no dispersion term, so can put a state that dispersion binds, as it does a large adsorbed molecule, far too high. The methods' agreement is therefore also counted without it."], "members": [{"member": "amorphous HfO₂ with 6.7 OH per nm²", "note": "It lies at whichever site of one amorphous patch its own search chose, so a difference from another member can be that of their sites.", "r²SCAN+rVV10": -0.35, "HSE06-D3(BJ)": -0.2, "rev-vdW-DF2": -0.23, "RPBE": 0.47}, {"member": "hydroxylated monoclinic HfO₂(001), with 7.6 bridging OH per nm²", "note": "Its own record lists a doubt. Its largest rise ends at a product far above its lowest.", "r²SCAN+rVV10": -0.18, "HSE06-D3(BJ)": -0.07, "rev-vdW-DF2": -0.02, "RPBE": 0.63}, {"member": "hydroxylated monoclinic ZrO₂(001), with 7.5 bridging OH per nm²", "note": "Its own record lists a doubt. Its largest rise ends at a product far above its lowest.", "r²SCAN+rVV10": -0.14, "HSE06-D3(BJ)": -0.02, "rev-vdW-DF2": 0.0, "RPBE": 0.69}, {"member": "hydroxylated α-Al₂O₃(0001), with 15.3 bridging OH per nm²", "note": "Its own record lists a doubt. Its barrier is out of a deeper well, in which a bond has already changed.", "r²SCAN+rVV10": -0.31, "HSE06-D3(BJ)": -0.25, "rev-vdW-DF2": -0.26, "RPBE": 0.13}], "agreement": {"margin": 0.03, "all methods but RPBE": {"on_each_member's_sign": {"agree": 2, "disagree": 0, "too_close_to_tell": 2}, "on_each_pair's_order": {"agree": 4, "disagree": 1, "too_close_to_tell": 1}}, "all methods": {"on_each_member's_sign": {"agree": 0, "disagree": 4}, "on_each_pair's_order": {"agree": 4, "disagree": 1, "too_close_to_tell": 1}}, "HSE06-D3(BJ) against r²SCAN+rVV10": {"on_each_member's_sign": {"agree": 3, "disagree": 0, "too_close_to_tell": 1}, "on_each_pair's_order": {"agree": 5, "disagree": 1}, "mean_difference": 0.11, "mean_absolute_difference_as_percent_of_the_mean_size": 44.9, "mean_absolute_difference_in_changes_between_members_as_percent_of_their_mean_size": 36.8}, "rev-vdW-DF2 against r²SCAN+rVV10": {"on_each_member's_sign": {"agree": 2, "disagree": 0, "too_close_to_tell": 2}, "on_each_pair's_order": {"agree": 4, "disagree": 0, "too_close_to_tell": 2}, "mean_difference": 0.117, "mean_absolute_difference_as_percent_of_the_mean_size": 48.0, "mean_absolute_difference_in_changes_between_members_as_percent_of_their_mean_size": 46.1}, "RPBE against r²SCAN+rVV10": {"on_each_member's_sign": {"agree": 0, "disagree": 4}, "on_each_pair's_order": {"agree": 5, "disagree": 1}, "mean_difference": 0.725, "mean_absolute_difference_as_percent_of_the_mean_size": 295.9, "mean_absolute_difference_in_changes_between_members_as_percent_of_their_mean_size": 155.3}}}, {"quantity": "the adsorption energy, in eV", "methods_and_checks": ["Plane-wave PAW DFT on slabs in VASP 6.6.1, with no zero-point terms. A learned potential proposed the structures, r²SCAN+rVV10 converged them, and any other method is a single point on those. This sort of step missed our check against measurements. Against 4 measured apparent activation energies, of silanes with silica's OH and of water with Al–CH₃, with zero-point terms added, r²SCAN+rVV10 was off by 0.27 eV on average (31% of their mean size), and too low in 2. On the same structures the error was 0.26 eV (30%) in HSE06-D3(BJ), 0.28 eV (33%) in rev-vdW-DF2, 0.48 eV (56%) in RPBE. Of 5 differences over 0.3 eV between those cases, r²SCAN+rVV10 had the right sign in 3, and was off by 0.45 eV (55%) on average. One reference was measured in supercritical CO₂, and one is our slope through two measured rates. No barrier of a metal precursor, or on a nitride, was checked. As a rough test of energies, one molecule's ligand exchanges in r²SCAN+rVV10 released this share of a whole cycle's measured heat, which includes the film's condensation: 72% for Al₂O₃. These checks, and any counts of repeated searches, are from calculations in our DFT code, another code. On our DFT code's structures for 81 cases, VASP's barriers and energies differed from that code's by a mean 0.016 eV in r²SCAN+rVV10 (1.4% of their mean size), by 0.009 eV or less in HSE06-D3(BJ) and RPBE (under 1%), and by 0.031 eV in rev-vdW-DF2 (3%). In the 38 quickest of 64 cases that were repeated whole, r²SCAN+rVV10's values differed by a median 0.013 eV (1%). But three of those searches ended with another path or site, and had values up to fourfold, or 1.5 eV, apart. RPBE has no dispersion term, so can put a state that dispersion binds, as it does a large adsorbed molecule, far too high. The methods' agreement is therefore also counted without it."], "members": [{"member": "amorphous HfO₂ with 6.7 OH per nm²", "note": "It lies at whichever site of one amorphous patch its own search chose, so a difference from another member can be that of their sites.", "r²SCAN+rVV10": -0.91, "HSE06-D3(BJ)": -0.8, "rev-vdW-DF2": -0.77, "RPBE": -0.2}, {"member": "hydroxylated monoclinic HfO₂(001), with 7.6 bridging OH per nm²", "note": "Its own record lists a doubt. Its largest rise ends at a product far above its lowest.", "r²SCAN+rVV10": -1.0, "HSE06-D3(BJ)": -0.86, "rev-vdW-DF2": -0.84, "RPBE": -0.2}, {"member": "hydroxylated monoclinic ZrO₂(001), with 7.5 bridging OH per nm²", "note": "Its own record lists a doubt. Its largest rise ends at a product far above its lowest.", "r²SCAN+rVV10": -0.95, "HSE06-D3(BJ)": -0.84, "rev-vdW-DF2": -0.82, "RPBE": -0.19}, {"member": "hydroxylated α-Al₂O₃(0001), with 15.3 bridging OH per nm²", "note": "Its own record lists a doubt. Its barrier is out of a deeper well, in which a bond has already changed.", "r²SCAN+rVV10": -0.61, "HSE06-D3(BJ)": -0.56, "rev-vdW-DF2": -0.56, "RPBE": -0.19}], "agreement": {"margin": 0.03, "all methods but RPBE": {"on_each_member's_sign": {"agree": 4, "disagree": 0}, "on_each_pair's_order": {"agree": 5, "disagree": 0, "too_close_to_tell": 1}}, "all methods": {"on_each_member's_sign": {"agree": 4, "disagree": 0}, "on_each_pair's_order": {"agree": 0, "disagree": 0, "too_close_to_tell": 6}}, "HSE06-D3(BJ) against r²SCAN+rVV10": {"on_each_member's_sign": {"agree": 4, "disagree": 0}, "on_each_pair's_order": {"agree": 5, "disagree": 0, "too_close_to_tell": 1}, "mean_difference": 0.102, "mean_absolute_difference_as_percent_of_the_mean_size": 11.8, "mean_absolute_difference_in_changes_between_members_as_percent_of_their_mean_size": 22.3}, "rev-vdW-DF2 against r²SCAN+rVV10": {"on_each_member's_sign": {"agree": 4, "disagree": 0}, "on_each_pair's_order": {"agree": 5, "disagree": 0, "too_close_to_tell": 1}, "mean_difference": 0.12, "mean_absolute_difference_as_percent_of_the_mean_size": 13.8, "mean_absolute_difference_in_changes_between_members_as_percent_of_their_mean_size": 28.1}, "RPBE against r²SCAN+rVV10": {"on_each_member's_sign": {"agree": 4, "disagree": 0}, "on_each_pair's_order": {"agree": 0, "disagree": 0, "too_close_to_tell": 6}, "mean_difference": 0.672, "mean_absolute_difference_as_percent_of_the_mean_size": 77.5, "mean_absolute_difference_in_changes_between_members_as_percent_of_their_mean_size": 98.3}}}, {"quantity": "the reaction energy, in eV", "methods_and_checks": ["Plane-wave PAW DFT on slabs in VASP 6.6.1, with no zero-point terms. A learned potential proposed the structures, r²SCAN+rVV10 converged them, and any other method is a single point on those. This sort of step missed our check against measurements. Against 4 measured apparent activation energies, of silanes with silica's OH and of water with Al–CH₃, with zero-point terms added, r²SCAN+rVV10 was off by 0.27 eV on average (31% of their mean size), and too low in 2. On the same structures the error was 0.26 eV (30%) in HSE06-D3(BJ), 0.28 eV (33%) in rev-vdW-DF2, 0.48 eV (56%) in RPBE. Of 5 differences over 0.3 eV between those cases, r²SCAN+rVV10 had the right sign in 3, and was off by 0.45 eV (55%) on average. One reference was measured in supercritical CO₂, and one is our slope through two measured rates. No barrier of a metal precursor, or on a nitride, was checked. As a rough test of energies, one molecule's ligand exchanges in r²SCAN+rVV10 released this share of a whole cycle's measured heat, which includes the film's condensation: 72% for Al₂O₃. These checks, and any counts of repeated searches, are from calculations in our DFT code, another code. On our DFT code's structures for 81 cases, VASP's barriers and energies differed from that code's by a mean 0.016 eV in r²SCAN+rVV10 (1.4% of their mean size), by 0.009 eV or less in HSE06-D3(BJ) and RPBE (under 1%), and by 0.031 eV in rev-vdW-DF2 (3%). In the 38 quickest of 64 cases that were repeated whole, r²SCAN+rVV10's values differed by a median 0.013 eV (1%). But three of those searches ended with another path or site, and had values up to fourfold, or 1.5 eV, apart. RPBE has no dispersion term, so can put a state that dispersion binds, as it does a large adsorbed molecule, far too high. The methods' agreement is therefore also counted without it."], "members": [{"member": "amorphous HfO₂ with 6.7 OH per nm²", "note": "It lies at whichever site of one amorphous patch its own search chose, so a difference from another member can be that of their sites.", "r²SCAN+rVV10": -0.92, "HSE06-D3(BJ)": -0.82, "rev-vdW-DF2": -0.89, "RPBE": -1.57}, {"member": "hydroxylated monoclinic HfO₂(001), with 7.6 bridging OH per nm²", "note": "Its own record lists a doubt. Its largest rise ends at a product far above its lowest.", "r²SCAN+rVV10": -1.25, "HSE06-D3(BJ)": -1.21, "rev-vdW-DF2": -1.22, "RPBE": -2.08}, {"member": "hydroxylated monoclinic ZrO₂(001), with 7.5 bridging OH per nm²", "note": "Its own record lists a doubt. Its largest rise ends at a product far above its lowest.", "r²SCAN+rVV10": -1.26, "HSE06-D3(BJ)": -1.2, "rev-vdW-DF2": -1.22, "RPBE": -2.01}, {"member": "hydroxylated α-Al₂O₃(0001), with 15.3 bridging OH per nm²", "note": "Its own record lists a doubt. Its barrier is out of a deeper well, in which a bond has already changed.", "r²SCAN+rVV10": -1.15, "HSE06-D3(BJ)": -1.11, "rev-vdW-DF2": -1.1, "RPBE": -1.74}], "agreement": {"margin": 0.03, "all methods but RPBE": {"on_each_member's_sign": {"agree": 4, "disagree": 0}, "on_each_pair's_order": {"agree": 5, "disagree": 0, "too_close_to_tell": 1}}, "all methods": {"on_each_member's_sign": {"agree": 4, "disagree": 0}, "on_each_pair's_order": {"agree": 5, "disagree": 0, "too_close_to_tell": 1}}, "HSE06-D3(BJ) against r²SCAN+rVV10": {"on_each_member's_sign": {"agree": 4, "disagree": 0}, "on_each_pair's_order": {"agree": 5, "disagree": 0, "too_close_to_tell": 1}, "mean_difference": 0.06, "mean_absolute_difference_as_percent_of_the_mean_size": 5.2, "mean_absolute_difference_in_changes_between_members_as_percent_of_their_mean_size": 17.9}, "rev-vdW-DF2 against r²SCAN+rVV10": {"on_each_member's_sign": {"agree": 4, "disagree": 0}, "on_each_pair's_order": {"agree": 5, "disagree": 0, "too_close_to_tell": 1}, "mean_difference": 0.0375, "mean_absolute_difference_as_percent_of_the_mean_size": 3.3, "mean_absolute_difference_in_changes_between_members_as_percent_of_their_mean_size": 6.2}, "RPBE against r²SCAN+rVV10": {"on_each_member's_sign": {"agree": 4, "disagree": 0}, "on_each_pair's_order": {"agree": 5, "disagree": 0, "too_close_to_tell": 1}, "mean_difference": -0.705, "mean_absolute_difference_as_percent_of_the_mean_size": 61.6, "mean_absolute_difference_in_changes_between_members_as_percent_of_their_mean_size": 73.2}}}]}